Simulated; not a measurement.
{"formula": "Ag7Sb9O25", "space_group": "R3m", "property": "Bader charges", "method": {"name": "r²SCAN, with Bader's analysis of the density", "program": "our DFT code", "known_error": "In our tests on over 100 crystals, our DFT code's and VASP's mean charges of an element differed by 0.01 e in the median, and by about 0.3 e at most, in perchlorates, where our DFT code's match a calculation with all the electrons."}, "notes": ["Sites are numbered by element in the order of the structure's list, and are given only where an element's atoms differ by 0.05 e or more.", "A Bader charge is not an oxidation state: in a salt it's usually smaller, and in an alloy it also counts how the atoms share the space.", "Our own script averages the atoms' charges, and gives any maximum of the density on a bond between two like atoms of a non-metal or metalloid to those atoms.", "The values leave out spin–orbit coupling.", "The remaining notes are on the crystal's structure and ground state.", "r²SCAN puts Cu's and Ag's filled d levels too high, so such a compound's gap is typically 0.8 to 1.5 eV too narrow, and can close."], "structure": {"cell": {"a": 7.243, "c": 35.716}, "sites": [["Ag", "3a", 0, 0, 0], ["Ag", "9b", 0.1394, 0.8606, 0.5798], ["Ag", "9b", 0.1946, 0.8054, 0.0843], ["Sb", "3a", 0, 0, 0.2481], ["Sb", "3a", 0, 0, 0.5119], ["Sb", "3a", 0, 0, 0.7493], ["Sb", "9b", 0.1667, 0.8333, 0.332], ["Sb", "9b", 0.1697, 0.8303, 0.8313], ["O", "3a", 0, 0, 0.1539], ["O", "9b", 0.132, 0.868, 0.278], ["O", "9b", 0.1329, 0.8671, 0.6528], ["O", "9b", 0.1364, 0.8636, 0.7779], ["O", "9b", 0.1897, 0.8103, 0.1525], ["O", "9b", 0.2006, 0.7994, 0.0115], ["O", "9b", 0.2013, 0.7987, 0.3862], ["O", "9b", 0.2022, 0.7978, 0.8849], ["O", "9b", 0.2085, 0.7915, 0.5128]], "relaxed_in": "r²SCAN", "starting_structure": "a calculated one from the Alexandria database"}, "values": {"mean_charges_e": {"Ag": 0.67, "Sb": 2.99, "O": -1.27}, "charges_of_unlike_sites_e": {"Ag1": 0.71, "Ag2": 0.65, "Ag3": 0.69, "Sb1": 3.15, "Sb2": 1.99, "Sb3": 3.12, "Sb4": 3.14, "Sb5": 3.08, "O1": -1.23, "O2": -1.28, "O3": -1.28, "O4": -1.26, "O5": -1.23, "O6": -1.28, "O7": -1.27, "O8": -1.27, "O9": -1.28}, "mean_basin_volumes_Å3": {"Ag": 20.4, "Sb": 9.5, "O": 12.5}}, "ground_state": {"method": "r²SCAN", "program": "our DFT code", "energy_above_hull_meV_per_atom": 46, "magnetic_order": "none"}, "run_times": {"this_property": ["Our DFT code, r²SCAN single point with Bader charges (41 atoms, 108 k-points): 61 s on 16 vCPUs (Intel Xeon)."]}}